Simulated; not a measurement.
{"formula": "Ag2BiSbSe4", "space_group": "Imma", "property": "point defect", "of": {"defect": "Bi on Sb's site"}, "method": {"name": "DD-RSH-CAM supercell at one k-point, with the atoms held where r²SCAN left them after a search in PBEsol, and corrected for its size", "program": "VASP 6.6.1, with our DFT code for the band gap and the permittivities, and pydefect 0.10.1 for the correction"}, "notes": ["Charges from +2 to −2 were calculated, in a supercell of 64 atoms whose images lie 11.6 Å apart. There, at one mean-value k-point, away from Γ, VASP relaxed 15 defect structures with PBEsol, and then, with r²SCAN, the best at each charge that the defect held. A relaxation stops, often at its first step in the second functional, once it is predicted to gain under 4 meV more in the first or 8 meV in the second, and that gain is counted. One that runs out of steps may have up to 50 meV left. The size correction (after Kumagai and Oba) uses a static permittivity of 80 to over 200 by axis.", "An electron that might trap itself beside it wasn't sought. Only the nearest neighbours are listed, so longer bonds may be left out.", "The remaining notes are on the crystal's structure and ground state.", "r²SCAN puts Cu's and Ag's filled d levels too high, so such a compound's gap is typically 0.6 to 1.1 eV too narrow, and can close."], "values": {"host_band_gap_eV": 0.62, "stable_charges": [0], "transition_levels": []}, "structure": {"cell": {"a": 8.181, "b": 8.224, "c": 11.604}, "sites": [["Ag", "4a", 0, 0, 0], ["Ag", "4c", 0.25, 0.25, 0.25], ["Bi", "4b", 0, 0, 0.5], ["Sb", "4d", 0.25, 0.25, 0.75], ["Se", "8h", 0, 0.0015, 0.246], ["Se", "8i", 0.2419, 0.25, 0.0007]], "relaxed_in": "r²SCAN", "starting_structure": "a calculated one from the Alexandria database"}, "ground_state": {"method": "r²SCAN", "program": "our DFT code", "energy_above_hull_meV_per_atom": 18, "magnetic_order": "none"}, "notes_on_the_results": {"notes": ["VASP then ran DD-RSH-CAM on one of the defect's structures and on the perfect cell, with the atoms held. Those are the states that were stable in r²SCAN or might become so, and the hybrid hasn't tested any other charge. The valence-band top is the perfect cell's highest level, moved by r²SCAN's step from its k-point to the true top, and the gap of 0.6 eV is DD-RSH-CAM's by our DFT code. These values leave out spin–orbit coupling, which narrows the ground state's gap by 0.08 eV. DD-RSH-CAM's share of exact exchange falls from 100% at short range to 5% at long range, which is the inverse of the crystal's electronic permittivity, and is half way between at 0.4 Å.", "The defect is neutral at every Fermi level, with no level found in the gap. No positive state was found to be stable in the gap. No negative state was found to be stable in the gap.", "Counting from the valence-band top, the study from r²SCAN's energies, in HSE06's gap of 0.7 eV, has no level in the gap.", "At a charge of 0, it has 6 Se at 2.96 to 2.99 Å, where Sb had 6 Se at 2.91 Å."], "on_the_method": {"known_error": "This sort of defect wasn't checked systematically, but donors' levels deeper than 0.1 eV were 0.4 eV from measured ones on average, and anion vacancies' 0.2 eV."}}, "run_times": {"this_property": ["Our DFT code, r²SCAN DFPT permittivity and Born charges with their ground state (16 atoms, 72 k-points, 7×7×7 k-mesh for the density and further k-points of its own for the field's response): 5.7 min on 16 vCPUs (Intel Xeon).", "Our DFT code, RPA@r²SCAN dielectric matrix at one q-point with its ground state (16 atoms, 1 k-point, 1,628 empty bands, 150 eV screening cutoff): 74 s on 16 vCPUs (Intel Xeon).", "Our DFT code, DD-RSH-CAM single point, 2 runs (16 atoms, 48 k-points): 4.3 to 5.7 min each on 16 vCPUs (Intel Xeon).", "Our DFT code, DD-RSH-CAM's screened stand-in single point with band energies (16 atoms, 48 k-points, bands at 9 k-points): 7.6 min on 16 vCPUs (Intel Xeon).", "Our DFT code, HSE06 single point with band energies (16 atoms, 48 k-points, bands at 9 k-points): 6.2 min on 16 vCPUs (Intel Xeon).", "Our DFT code, HSE06 single point (16 atoms, 48 k-points): 3.6 min on 16 vCPUs (Intel Xeon).", "Our DFT code, r²SCAN single point with band energies (16 atoms, 48 k-points, bands at 4 k-points): 32 s on 4 vCPUs (Intel Xeon).", "Our DFT code, r²SCAN DFPT Γ-point phonons, permittivity and Born charges with their ground state (16 atoms, 72 k-points, 7×7×7 k-mesh for the density and further k-points of its own for the field's response): 9.0 min on 16 vCPUs (Intel Xeon).", "Our DFT code, r²SCAN DFPT Γ-point phonons with their ground state (16 atoms, 6×6×6 k-mesh): 6.0 min on 16 vCPUs (Intel Xeon).", "pydefect, finite-size charge corrections, 12 runs: 2 to 3 s each on 4 vCPUs (AMD EPYC), summing to 31 s.", "Its runs, timed or not, include those on the perfect crystal, and the semilocal search for the defect's structures."]}}